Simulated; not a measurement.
{"formula": "Cs5Am2S4ICl8", "space_group": "Immm", "property": "effective masses", "method": {"name": "r²SCAN+rVV10 without spin–orbit coupling or phonons, as the bare bands' conductivity masses, averaged over each edge's carriers at 300 K", "program": "The DFT code and BoltzTraP2 26.3.1"}, "notes": ["A carrier's mass is the harmonic mean over directions.", "The distance to the next band is the least at one k-point, among the states within 0.1 eV of the edge.", "The masses are averaged over magnetic domains.", "The moments are held in their order, which a real crystal may have lost at 300 K. Another order, even of nearly the same energy, can halve or double a heavy mass.", "Values are capped at 50 mₑ. A heavier mass is only rough, and the interpolation's noise can make it far too light.", "In reality an actinide's 5f bands are much changed by spin–orbit coupling and by correlation, which are left out, so the figures for any edge that is made of them are only a rough guide.", "The remaining notes are on the crystal's structure and ground state.", "Nearly all the compounds of Am from which the hull is built are copies of like elements' compounds, so a missing competing phase is likelier than usual.", "A partly filled 5f shell has several states in r²SCAN, and a calculation can end in one that is up to 0.1 eV per atom above the lowest, with another gap and another ranking of the magnetic orders. In our tests against measurement, r²SCAN bound trivalent americium too weakly, by about 0.8 eV for each Am atom, and tetravalent by 0.4. So it can make americium divalent where it really isn't.", "The ground state's moments on americium are the spins alone, without the orbital moments that spin–orbit coupling brings. In trivalent americium, the usual kind, the orbital moment cancels the spin, so americium may really have no moment.", "r²SCAN puts the filled 5f levels of americium too high and the empty ones too low, so the real gap may be much wider than r²SCAN's, as it was by 1.5 to 2 eV in our tests of three dioxides.", "r²SCAN+rVV10 can choose the wrong magnetic order, or give one to a crystal that really has none."], "caution": "Some of these results are doubtful; see the notes after them.", "values": {"electron_mass_mₑ": 49, "electron_masses_by_direction_mₑ": {"along c": 27, "along b": "over 50", "along a": "over 50"}, "electron_density_of_states_mass_mₑ": 11, "effective_density_of_conduction_states_at_300_K_per_cm3": 8.7e+20, "distance_to_the_next_conduction_band_of_its_spin_eV": 0.04, "hole_mass_mₑ": 27, "hole_masses_by_direction_mₑ": {"along a": 9.6, "along c": "over 50", "along b": "over 50"}, "hole_density_of_states_mass_mₑ": 15, "effective_density_of_valence_states_at_300_K_per_cm3": 1.4e+21, "distance_to_the_next_valence_band_of_its_spin_eV": 0.0}, "structure": {"cell": {"a": 7.361, "b": 10.492, "c": 17.371}, "sites": [["Cs", "2a", 0, 0, 0], ["Cs", "8l", 0, 0.2651, 0.3326], ["Am", "4j", 0.5, 0, 0.3862], ["S", "8n", 0.2499, 0.4044, 0], ["I", "2b", 0, 0.5, 0.5], ["Cl", "8l", 0, 0.2432, 0.1335], ["Cl", "8m", 0.2485, 0, 0.2746]], "relaxed_in": "r²SCAN+rVV10", "starting_structure": "a guess, made by putting other elements into another crystal's structure, with its cell estimated from like compounds, by learned potentials and a fit to DFT's volumes"}, "ground_state": {"method": "r²SCAN+rVV10", "program": "dft", "energy_above_hull_meV_per_atom": 36, "magnetic_order": "antiferromagnetic"}, "notes_on_the_results": {"notes": ["Electrons: 27.3 mₑ along c, 74 along b and 91 along a, with a harmonic mean of 49.1. Their density-of-states mass, with all bands and valleys, is 10.6 mₑ. At the edge's own wavevector, the next band of its spin lies 0.07 eV higher. Among the states within 0.1 eV of the edge, that vertical distance falls to about 0.04 eV.", "Holes: 9.56 mₑ along a, 200 along c and 360 along b, with a harmonic mean of 26.7. Their density-of-states mass, with all bands and valleys, is 14.7 mₑ. At the edge's own wavevector, the next band of its spin lies 0.03 eV lower. Among the states within 0.1 eV of the edge, that vertical distance falls to zero.", "The magnetic cell is twice as large as the crystal's primitive cell. That folds the bands, so the next band can be the same one, brought from another wavevector.", "The remaining notes are on the crystal's structure and ground state.", "The ground state's band edges weren't searched for again with spin–orbit coupling, so its gap with that may be too wide."], "on_the_method": {"known_error": "We have no test on magnets or on bands as narrow as its electrons' and holes', whose masses depend strongly on the functional, and whose real carriers often hop as small polarons."}}, "run_times": {"this_property": ["r²SCAN+rVV10 single point with band energies, 8 runs (40 atoms, 48 k-points, spin-polarised): from 3.1 min (bands at 1 k-point) to 19 min (bands at 160 k-points) on 16 vCPUs (Intel Xeon), summing to 1.8 h.", "BoltzTraP2, band interpolation and Boltzmann transport (40 atoms, 28 bands, 309 irreducible k-points): 6 s on 4 vCPUs (Intel Xeon).", "Together these used 29 vCPU-hours."]}}